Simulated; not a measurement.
{"formula": "TiZn15", "space_group": "P-6m2", "property": "optical response and colour of a metal", "method": {"name": "r²SCAN", "program": "dft", "known_error": "In our tests on 21 metals, its reflectance near 633 nm missed the measured one by 4 percentage points in the median, but by 19 to 28 in copper, TiN and AuAl₂, and in an earlier test by 38 in VN."}, "notes": ["The spectrum is that of independent particles, without local fields or spin–orbit coupling. The free electrons' damping isn't calculated, but taken as 0.1 eV. The transitions between bands are smeared by 0.1 eV, and their lifetimes, which would smooth peaks and dips, are left out.", "A reflectance is a flat surface's at normal incidence, and the colour is that of its mirror reflection in daylight. They and ε are means over polarisations. The film is free-standing and has that mean ε, and the sunlight is AM1.5G. The sphere is far smaller than the wavelength, and a value for a range is a mean over photon energy. The dip is the lowest clear local minimum from 390 to 750 nm, and its place is only rough.", "The lowest plasmon is taken as the first energy at which ε₁ rises through zero with an ε₂ under 2, or under 5 if that zero is sharp. The strongest peak of energy loss can lie far higher. Over 8 eV ε₁ often grazes zero, so the plasmon can be many eV wide, and another zero could have counted. Its energy hasn't been tested against measurement."], "structure": {"cell": {"a": 5.565, "c": 8.575}, "sites": [["Ti", "1a", 0, 0, 0], ["Zn", "1b", 0, 0, 0.5], ["Zn", "2h", "1/3", "2/3", 0.2435], ["Zn", "3j", 0.5049, 0.4951, 0], ["Zn", "3k", 0.4979, 0.5021, 0.5], ["Zn", "6n", 0.8344, 0.1656, 0.2531]], "relaxed_in": "r²SCAN", "starting_structure": "a calculated one from the Alexandria database"}, "values": {"unscreened_plasma_energy_of_free_electrons_eV": 4.8, "least_unscreened_plasma_energy_over_polarisations_eV": 3.8, "polarisation_of_plasmon_and_onset": "across c", "lowest_plasmon_eV": 13.7, "interband_onset_eV": null, "reflectance_percent": {"450 nm": 73, "550 nm": 72, "633 nm": 73, "650 nm": 73}, "permittivity_at_633_nm": {"ε1": -18, "ε2": 36}, "dip_in_reflectance": {"wavelength_nm": 420, "reflectance_percent": 70}, "interband_ε2": {"0.5 eV": 130, "0.75 eV": 91, "1 eV": 84, "1.25 eV": 66, "1.5 eV": 58, "2 eV": 36, "3 eV": 20, "5 eV": 3.5}, "plasmonic_quality_−ε1/ε2_at_633_nm": 0.49, "colour_CIELAB": {"L*": 88, "a*": -1, "b*": 0, "C*": 1}, "sunlight_absorbed_by_an_opaque_piece_percent": 25, "daylight_through_a_10_nm_film_percent": 10, "width_of_hyperbolic_range_eV": 0.0, "absorption_of_a_small_sphere_in_water_um2_per_um3": {"400 to 700 nm": 7.8, "700 to 1350 nm": 2.1}, "mean_interband_ε2_from_800_to_2500_nm": 84}, "ground_state": {"method": "r²SCAN", "program": "dft", "energy_above_hull_meV_per_atom": 44, "magnetic_order": "none"}, "notes_on_the_results": {"notes": ["The free electrons' plasma energy is 4.80 eV (5.2 across c and 3.8 along c). The plasmon is given for light polarised across c, where the crystal conducts best. With the transitions between bands, the lowest plasmon lies at 13.70 eV, where that polarisation's ε₁ rises through zero and ε₂, with the free electrons' part, is 0.66.", "For light polarised across c, the ε₂ of the transitions between bands is already over 1 at 0.3 eV, the lowest energy that is looked at, so no onset is given. A clear window, in which it stays under 1 just above the plasmon, is looked for only where the plasmon lies under 5 eV.", "The absorption of a small sphere of it in water has no strong, clear peak between 0.5 and 5 eV, but rises to 54 μm² per μm³ by 5 eV. The sphere's plasmon needs ε₁ near −3.5 and a small ε₂.", "From 0.48 eV to 1.24 eV, ε₁ is negative for one polarisation and positive for another. But to count as hyperbolic it has to be larger in size than ε₂ in both, and no such range is 0.05 eV wide. Within that stretch it comes nearest at 0.76 eV, where ε is −61 + 111i across c and 41 + 59i along c."]}, "run_times": {"this_property": ["r²SCAN single point with independent-particle optics (16 atoms, 320 k-points, 177 bands, k·p interpolation between the k-points): 3.1 min on 4 vCPUs (AMD EPYC)."]}}